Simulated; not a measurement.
{"subject": "Diffusion of one Mo adatom on bare α-quartz SiO₂(0001), closed by siloxane bridges", "series": ["Adatoms on bare α-quartz SiO₂(0001), closed by siloxane bridges, in which the adatom changes", "Mo adatoms on bare faces of compounds and semiconductors, in which the substrate changes"], "substrate": "The cell has H₁₄O₇₇Si₃₅ and one adatom, in 12.88 × 12.88 Å at 120°, and is 23.4 Å high. The slab was cut from the bulk crystal, with five planes of Si. Its lowest layers are held at the bulk's places, and their cut bonds are capped with OH. Its top was annealed with the learned potential PET-MAD-S 1.6, and r²SCAN+rVV10 then chose among several forms. Its lattice constants are r²SCAN+rVV10's. Its highest filled level lies at its back. The clean slab was relaxed in each semilocal method, also from one random shake, which found nothing lower by over 0.02 eV.", "method": {"r²SCAN+rVV10": "Plane-wave PAW in the DFT code, with a cutoff of 570 eV (the middle of a smooth one), 2 × 2 k-points centred on Γ, Gaussian smearing of 0.01 eV extrapolated to zero, and a dipole correction. Spin is collinear, with a free moment. Each site and saddle is converged to 0.03 eV/Å on DFT's own forces, and each saddle's DFT curvature along its path is negative or nearly zero, unless a doubt says otherwise. Forces had an SCF tolerance of 1e-6 eV an atom, which is looser than the default. Each energy had the default, and the program's search for lower electronic states.", "rev-vdW-DF2": "Converged in the same way in the same cell, with a cutoff of 510 eV. r²SCAN+rVV10's points didn't give its barriers, so it had a search of its own, from those paths.", "PBEsol": "Converged in the same way in the same cell, with a cutoff of 510 eV. r²SCAN+rVV10's points didn't give its barriers, so it had a search of its own, from those paths.", "HSE06+D3(BJ)": "Single points on r²SCAN+rVV10's structures, at 510 eV, with the search for lower electronic states. D3 has its published weights, under which its coefficients can jump along a path, so the barriers are HSE06's without it. Only each route's highest saddle was repeated.", "search": "The learned potential PET-MAD-S v1.6.0 and then PET-OMat-S v1.0.0, corrected to this case's 544 r²SCAN+rVV10 points, proposed the structures. From 18 unlike places it found 29 sites and traced 60 paths between sites. Exchange with the surface's atoms isn't covered. Every energy here is DFT's, but which sites a saddle joins, and the stability of each point in other directions, rest on that corrected potential. Routes that stop at a minimum beneath the surface weren't sought.", "left_out": "The energies have no zero-point or thermal part, and no spin–orbit coupling. The cell is neutral, and the surface has no defects but those named."}, "known_errors": ["Against 87 measured barriers on flat faces, mostly of metals, r²SCAN+rVV10's median error is 26% (0.08 eV), more often too high than too low, which misses our mark of 20%. Between cases that share an adatom or a substrate and differ by over 0.1 eV, it has the right order in 169 of 186 pairs, with a mean error of 47% of the mean difference. The measurements have errors too, and those of different laboratories sometimes differ severalfold. Only 9 of them aren't on metals (Ge(001), Si(001), TiO2(110), graphene), and there the median error is 31% (0.09 eV), or 26% in PBEsol.", "Against 26 measured adsorption energies of metal atoms, nearly all on metals, r²SCAN+rVV10's median error is 26% (0.53 eV; always guessing the measured median gives 15%), and it binds too strongly in 21. That misses our mark of 10%.", "A harder search from other starts, begun on another potential, was made for 19 random cases of this sort (4 slower ones, on the less symmetric faces above all, had not ended, and may do worse). It changed 1 of 18 barriers by over 0.03 eV (+0.12 eV), and 3 more had a value in only one of the searches. Rearranged structures are only met by chance, and it met one over 0.1 eV below the usual search's lowest in 4 of those cases. In one its lowest site was 0.1 eV (3%) lower.", "Thicker or wider slabs of this sort weren't tried with an adatom."], "meanings": "An adsorption energy is from the clean slab and the free atom, and is negative where the atom binds. A barrier for hopping is the highest saddle on the lowest route that was found from the adatom's lowest site to a copy of it, less that site's energy. A structure counts as rearranged, and not as a site, if an atom of the slab has left its place, or if the adatom lies over 2 Å below where it would touch the slab from above (by covalent radii).", "doubts": ["Some of these results are doubtful; see the notes after them."], "energies_eV": {"adsorption energy": {"r²SCAN+rVV10": -0.187, "rev-vdW-DF2": -0.181, "PBEsol": -0.038, "HSE06+D3(BJ)": -0.354}}, "not_found": ["r²SCAN+rVV10 has no barrier for hopping in the easiest direction, as it didn't converge on the starting site.", "rev-vdW-DF2 has no barrier for hopping in the easiest direction, as it didn't converge on the starting site.", "PBEsol has no barrier for hopping in the easiest direction, as it didn't converge on the starting site.", "r²SCAN+rVV10 has no barrier for hopping in any other direction, as it didn't converge on the starting site.", "rev-vdW-DF2 has no barrier for hopping in any other direction, as it didn't converge on the starting site.", "PBEsol has no barrier for hopping in any other direction, as it didn't converge on the starting site."], "agreement_between_methods": ["The adsorption energy spans 0.316 eV among these 4 methods, or 166% of their mean size.", "They agree on the sign of each energy that more than one of them gives."], "sites_and_saddles_in_r²SCAN+rVV10": {"lowest site": {"nearest_neighbours_A": "1 O at 3.36, 1 O at 3.42, 1 O at 3.49, 1 O at 4.04, 1 O at 4.10, 1 O at 4.28", "height_over_the_clean_slab's_outermost_atom_A": 2.76, "most_displaced_atom_of_the_slab": "O, by 0.01 Å", "adatom's_Bader_charge_e": 0.06, "adatom's_Hirshfeld_moment_muB": 5.8, "cell's_moment_muB": 6.0, "highest_filled_and_lowest_empty_level_at_the_sampled_k_points_from_the_vacuum_eV": {"r²SCAN+rVV10": [-4.62, -2.5], "HSE06+D3(BJ)": [-4.62, -2.25]}, "atoms_around_the_adatom_A": "Mo 0.00 0.00 0.00; O 0.42 -1.87 -2.76; O 1.48 1.21 -2.84; O -1.69 0.59 -2.99; O -0.50 2.91 -2.76; O -2.20 -1.98 -2.84"}}, "in_the_other_searches": {"rev-vdW-DF2": {"lowest site": {"nearest_neighbours_A": "1 O at 3.40, 1 O at 3.47, 1 O at 3.52, 1 O at 4.10, 1 O at 4.16, 1 O at 4.34", "size_of_the_adatom's_moment_muB": 5.79}}, "PBEsol": {"lowest site": {"nearest_neighbours_A": "1 O at 3.48, 1 O at 3.53, 1 O at 3.59, 1 O at 4.13, 1 O at 4.20, 1 O at 4.41", "size_of_the_adatom's_moment_muB": 5.81}}}, "clean_surface": {"band_edges_on_a_Γ_centred_3x3_mesh_from_the_vacuum_eV": {"r²SCAN+rVV10": [-8.75, -2.25], "HSE06+D3(BJ)": [-9.68, -1.99]}, "the_same_at_the_k_points_of_the_adatom's_runs,_which_can_miss_the_edges": {"r²SCAN+rVV10": [-8.75, -2.25], "HSE06+D3(BJ)": [-9.68, -1.99]}}, "free_atom": {"moment_muB": {"r²SCAN+rVV10": 6.0, "rev-vdW-DF2": 6.0, "PBEsol": 6.0, "HSE06+D3(BJ)": 6.0}}, "notes_on_the_results": {"doubts": ["The search in PBEsol ended with a site or path that DFT hadn't converged and that might change a barrier.", "The search in rev-vdW-DF2 stopped at its limit of paths or time, with rival routes untraced, so a barrier may be too high."]}, "run_times": ["r²SCAN+rVV10 relaxation of a clean slab (126 atoms): 133 s on 16 vCPUs (AMD EPYC).", "search for sites and paths on the learned potential PET-MAD-S v1.6.0 (127 atoms): 3,317 s on 8 vCPUs (AMD EPYC).", "r²SCAN+rVV10 single points that steer the search in the DFT code, 55 runs (127 atoms): 105 to 480 s each on 16 vCPUs (AMD EPYC, Intel Xeon).", "search for sites and paths on the learned potential PET-OMat-S v1.0.0, corrected to the DFT points so far, 6 runs (127 atoms): 1,170 to 5,419 s each on 8 vCPUs (AMD EPYC, Intel Xeon).", "r²SCAN+rVV10 points that settle a minimum, and its search for lower states, in the DFT code, 7 runs (127 atoms): 621 to 980 s each on 16 vCPUs (AMD EPYC).", "r²SCAN+rVV10 points that settle a saddle, and its search for lower states, in the DFT code, 43 runs (127 atoms): 323 to 5,795 s each on 16 vCPUs (AMD EPYC, Intel Xeon).", "search for sites and paths on the learned potential PET-OMat-S v1.0.0, corrected to the DFT points so far, 29 runs (127 atoms): 2,942 to 14,933 s each on 16 vCPUs (AMD EPYC, Intel Xeon).", "r²SCAN+rVV10 single point of a clean slab, with the search for lower states, in the DFT code (126 atoms): 94 s on 16 vCPUs (AMD EPYC).", "r²SCAN+rVV10 states of a free atom in the DFT code (1 atoms): 34 s on 8 vCPUs (AMD EPYC).", "r²SCAN+rVV10 single point of a clean slab, for its band edges, in the DFT code (126 atoms): 9 s on one H200.", "rev-vdW-DF2 relaxation of a clean slab, 2 runs (126 atoms): 51 to 111 s each on 16 vCPUs (AMD EPYC).", "rev-vdW-DF2 single point of a clean slab, with the search for lower states, in the DFT code (126 atoms): 117 s on 16 vCPUs (AMD EPYC).", "rev-vdW-DF2 states of a free atom in the DFT code (1 atoms): 24 s on 8 vCPUs (AMD EPYC).", "rev-vdW-DF2 points that settle a minimum, and its search for lower states, in the DFT code, 12 runs (127 atoms): 556 to 2,971 s each on 16 vCPUs (AMD EPYC, AMD EPYC 9755, Intel Xeon, Intel Xeon 6975P-C).", "rev-vdW-DF2 single points that steer the search in the DFT code, 63 runs (127 atoms): 65 to 446 s each on 16 vCPUs (AMD EPYC, AMD EPYC 9755, AMD EPYC 9R45, Intel Xeon, Intel Xeon 6975P-C, Intel Xeon Platinum 8488C).", "rev-vdW-DF2 points that settle a saddle, and its search for lower states, in the DFT code, 38 runs (127 atoms): 211 to 7,910 s each on 16 vCPUs (AMD EPYC, AMD EPYC 9755, Intel Xeon, Intel Xeon 6975P-C).", "rev-vdW-DF2 single points that steer the search in the DFT code, 3 runs (127 atoms): 19 to 24 s each on one H100.", "rev-vdW-DF2 points that settle a minimum, and its search for lower states, in the DFT code, 2 runs (127 atoms): 91 to 97 s each on one H100.", "rev-vdW-DF2 points that settle a saddle, and its search for lower states, in the DFT code, 3 runs (127 atoms): 44 to 94 s each on one H100.", "PBEsol relaxation of a clean slab, 2 runs (126 atoms): 35 to 86 s each on 16 vCPUs (AMD EPYC).", "PBEsol single point of a clean slab, with the search for lower states, in the DFT code (126 atoms): 106 s on 16 vCPUs (AMD EPYC).", "PBEsol states of a free atom in the DFT code (1 atoms): 13 s on 8 vCPUs (AMD EPYC).", "PBEsol points that settle a minimum, and its search for lower states, in the DFT code, 12 runs (127 atoms): 368 to 2,001 s each on 16 vCPUs (AMD EPYC, AMD EPYC 9755, Intel Xeon, Intel Xeon 6975P-C).", "PBEsol single points that steer the search in the DFT code, 69 runs (127 atoms): 94 to 566 s each on 16 vCPUs (AMD EPYC, AMD EPYC 9755, AMD EPYC 9R45, Intel Xeon, Intel Xeon 6975P-C, Intel Xeon Platinum 8488C).", "PBEsol points that settle a saddle, and its search for lower states, in the DFT code, 50 runs (127 atoms): 140 to 4,919 s each on 16 vCPUs (AMD EPYC, AMD EPYC 9755, AMD EPYC 9R45, Intel Xeon, Intel Xeon 6975P-C, Intel Xeon Platinum 8488C).", "search for sites and paths on the learned potential PET-MAD-S v1.6.0, corrected to the DFT points so far, 3 runs (127 atoms): 1,104 to 1,846 s each on 16 vCPUs (AMD EPYC, Intel Xeon).", "HSE06+D3(BJ) single point of a clean slab, with the search for lower states, in the DFT code (126 atoms): 33 s on one H200.", "HSE06+D3(BJ) states of a free atom in the DFT code (1 atoms): 25 s on 8 vCPUs (AMD EPYC).", "HSE06+D3(BJ) single point of a clean slab, for its band edges, in the DFT code (126 atoms): 13 s on one H100.", "HSE06+D3(BJ) single points, with the search for lower states, in the DFT code (127 atoms): 854 s on 32 vCPUs (Intel Xeon)."]}